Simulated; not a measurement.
{"material": "amorphous Sn₆Se₉₄", "family": "infrared chalcogenide glasses", "design": {"base": "Se", "second": "Sn", "second_percent": 6, "third": null, "third_percent": 0, "fourth": null, "fourth_percent": 0}, "nominal_atomic_percent": {"Se": 94.0, "Sn": 6.0}, "method": "One cell of this glass, which learned potentials quenched from the melt and DFT then relaxed. One cell's values scatter about the glass's. The melts were cooled under a load, which was chosen to bring six trial glasses near their measured densities. So fast a quench leaves more disorder than a real glass has, and the composition may really crystallise or unmix. VASP then calculated the cells in r²SCAN+rVV10 at one k-point, without spin. A learned potential proposes how the ions follow a strain or a field, and directions in which it slides are pinned. That can leave one cell's modulus a fifth too high. The moduli are Voigt's averages, an upper bound. Neighbours are counted within 0.4 Å of the sum of their covalent radii but not across four-membered rings, and their means are over the atoms. The mean bond length averages each kind of bond's median. The formation energy is from the elements' crystals and molecules, with no correction. The electrons' responses are plain r²SCAN's. The spectrum is of independent electrons on a finer mesh, with the empty bands raised by HSE06's shift. Tauc's line is fitted where α is 100,000 to 400,000 per cm. The index is at 1550 nm, from that spectrum alone. The index leaves out the defects' absorption, below the Tauc gap or under 0.25 eV in r²SCAN. A nearly gapless cell's index can be a fifth from the others'.", "check_against_measurements": {"summary": "Against measurements on chalcogenide films and glasses, this method's mean error, and its root-mean-square error in a change, were: density 3% low and 4% (32 cases, and 1 with no value); Young's modulus 14% low and 20% (32 cases); index 7% high and 11% (18 cases); dielectric constant κ 4% high and 24% (8 cases, and 2 with no value); Tauc gap 22% low and 29% (27 cases). Over amorphous materials of all sorts, they were 1% high and 2% for 50 bond lengths, and 1% high and 13% for 53 coordination numbers. Between like materials the Tauc gap did no better than predicting no change. There were too few cases to judge dielectric constant κ. No formation energy or thermal conductivity was compared.", "properties": {"density": {"bar": "met", "least_change_taken_as_resolved": "10%"}, "Young's modulus": {"bar": "missed, with an error in a change of 20%, against a bar of 13% and 44% for predicting no change", "least_change_taken_as_resolved": "22%"}, "refractive index": {"bar": "missed, with an error in a change of 11%, against a bar of 3.5% and 22% for predicting no change", "least_change_taken_as_resolved": "13%"}, "mean bond length": {"bar": "missed, with an error in a change of 2.7% among films, against a bar of 2% and 22% for predicting no change", "least_change_taken_as_resolved": "4%"}, "mean coordination number": {"bar": "missed, with an error in a change of 13% (15% among films), against a bar of 10% and 69% for predicting no change", "least_change_taken_as_resolved": "17%"}}, "failed": {"Tauc gap, between like materials": "an error in a change of 29%, against a bar of 9% and 24% for predicting no change"}}, "atoms_in_the_cell": {"Se": 94, "Sn": 6}, "density_g_per_cm3": 4.354, "youngs_modulus_gpa": 11.542, "mean_coordination": 2.12, "mean_bond_length_angstrom": 2.414, "formation_energy_ev_per_atom": 0.025, "static_dielectric_constant": 8.493, "refractive_index": 2.669, "tauc_gap_ev": 1.464, "bulk_modulus_gpa": 10.598, "shear_modulus_gpa": 4.377, "electronic_dielectric_constant": 6.995, "hse06_gap_between_levels_at_gamma_ev": 1.631, "failures": [], "structure_from_the_learned_potential": {"cubic_cell_side_angstrom": 14.593, "positions_angstrom": {"Se": [[13.154, 1.825, 11.362], [12.605, 3.869, 0.064], [11.285, 13.671, 4.056], [1.708, 2.989, 6.189], [7.389, 10.276, 1.477], [10.646, 0.337, 5.943], [7.793, 13.085, 7.245], [9.512, 7.434, 3.02], [12.354, 0.328, 0.226], [7.731, 1.326, 2.157], [14.453, 8.888, 1.181], [13.682, 9.037, 3.365], [8.041, 8.811, 8.847], [10.997, 8.415, 10.68], [5.241, 11.189, 9.739], [4.108, 1.269, 13.736], [9.536, 2.666, 2.68], [14.546, 7.503, 9.072], [5.098, 12.198, 13.385], [8.766, 12.828, 12.276], [5.63, 2.531, 5.171], [14.575, 6.944, 11.343], [1.329, 1.036, 1.505], [11.909, 9.638, 5.96], [7.343, 6.524, 3.22], [11.134, 10.598, 14.504], [0.562, 0.765, 8.307], [4.537, 8.081, 6.462], [11.198, 5.818, 3.068], [4.289, 8.992, 12.449], [12.23, 10.663, 8.055], [11.203, 7.141, 12.64], [7.779, 4.025, 14.144], [10.825, 10.984, 2.191], [0.344, 13.91, 2.701], [13.912, 3.753, 10.338], [5.039, 0.953, 6.79], [3.088, 10.809, 13.208], [4.214, 9.07, 10.077], [9.163, 5.221, 8.017], [14.37, 11.122, 0.424], [13.798, 14.245, 6.751], [13.652, 2.511, 3.64], [14.508, 0.019, 10.424], [1.464, 12.047, 1.784], [6.678, 2.042, 10.778], [10.797, 13.691, 9.306], [0.822, 4.938, 7.188], [4.06, 12.198, 7.988], [3.064, 4.597, 2.38], [5.396, 11.555, 6.102], [3.759, 6.091, 4.109], [1.232, 11.51, 9.85], [10.18, 1.374, 9.408], [10.844, 7.636, 6.591], [4.239, 9.875, 4.946], [7.892, 1.64, 8.831], [13.986, 10.781, 11.153], [9.176, 11.359, 6.498], [12.011, 4.331, 8.963], [8.745, 12.081, 2.121], [2.316, 0.654, 12.471], [6.193, 6.884, 1.161], [3.801, 4.596, 11.663], [12.248, 5.984, 0.938], [3.082, 14.496, 5.956], [0.435, 12.485, 5.754], [8.049, 9.996, 4.937], [1.229, 9.624, 4.352], [5.633, 14.494, 10.954], [1.048, 8.607, 6.446], [0.959, 5.28, 1.62], [1.459, 6.205, 14.108], [2.956, 5.628, 9.609], [8.081, 10.649, 11.794], [3.38, 1.378, 2.792], [3.856, 13.942, 3.792], [1.916, 4.163, 12.884], [10.979, 12.938, 11.505], [0.247, 9.109, 12.471], [10.929, 3.34, 13.076], [6.815, 7.248, 10.034], [7.565, 5.555, 6.334], [3.462, 0.178, 10.312], [8.237, 5.299, 10.185], [13.774, 5.483, 5.564], [10.374, 1.149, 13.903], [5.64, 4.767, 0.423], [8.327, 0.298, 5.767], [4.792, 5.275, 8.194], [7.316, 1.788, 14.404], [4.755, 13.827, 0.345], [9.009, 7.038, 13.486], [12.605, 3.474, 5.581]], "Sn": [[11.696, 1.182, 2.596], [12.0, 6.934, 8.82], [7.144, 8.142, 6.529], [8.808, 9.549, 14.021], [0.188, 10.742, 7.643], [3.887, 4.27, 5.947]]}}, "structure_relaxed_by_dft": {"cubic_cell_side_angstrom": 14.586, "positions_angstrom": {"Se": [[13.123, 1.783, 11.302], [12.645, 3.908, 0.024], [11.278, 13.66, 4.087], [1.741, 2.979, 6.123], [7.385, 10.273, 1.43], [10.601, 0.373, 5.949], [7.77, 13.084, 7.309], [9.472, 7.474, 2.989], [12.306, 0.209, 0.24], [7.738, 1.499, 2.298], [14.48, 8.924, 1.268], [13.636, 9.019, 3.432], [8.047, 9.0, 8.869], [10.99, 8.396, 10.678], [5.192, 11.178, 9.642], [4.126, 1.236, 13.695], [9.64, 2.74, 2.718], [14.541, 7.425, 9.182], [5.069, 12.104, 13.356], [8.799, 12.888, 12.362], [5.709, 2.534, 5.293], [14.476, 6.953, 11.468], [1.452, 1.005, 1.463], [11.871, 9.543, 5.999], [7.305, 6.539, 3.142], [11.188, 10.483, 14.502], [0.505, 0.71, 8.222], [4.57, 8.104, 6.512], [11.167, 5.863, 3.056], [4.115, 8.961, 12.346], [12.174, 10.56, 8.117], [11.169, 7.087, 12.612], [7.746, 4.012, 14.047], [10.811, 11.0, 2.188], [0.45, 13.983, 2.797], [13.852, 3.776, 10.402], [5.007, 0.946, 6.864], [2.98, 10.802, 13.161], [4.131, 9.078, 9.967], [9.174, 5.035, 7.766], [14.447, 11.171, 0.556], [13.727, 14.134, 6.719], [13.707, 2.413, 3.6], [14.526, 14.584, 10.373], [1.556, 12.066, 1.94], [6.695, 1.945, 10.834], [10.767, 13.72, 9.344], [0.744, 4.89, 7.101], [3.955, 12.203, 7.938], [3.16, 4.646, 2.358], [5.331, 11.587, 6.073], [3.832, 6.094, 4.117], [1.179, 11.474, 9.868], [10.182, 1.42, 9.475], [10.799, 7.502, 6.631], [4.255, 9.849, 4.926], [7.91, 1.729, 8.866], [13.886, 10.776, 11.152], [9.149, 11.334, 6.586], [12.016, 4.323, 8.904], [8.758, 12.102, 2.049], [2.335, 0.634, 12.423], [6.213, 6.997, 1.07], [3.735, 4.515, 11.606], [12.247, 6.015, 0.948], [3.099, 14.525, 5.875], [0.386, 12.369, 5.716], [8.048, 10.062, 4.924], [1.207, 9.539, 4.428], [5.596, 14.422, 10.891], [1.06, 8.549, 6.546], [1.022, 5.347, 1.633], [1.61, 6.266, 14.152], [2.771, 5.515, 9.591], [8.141, 10.705, 11.819], [3.502, 1.39, 2.733], [3.977, 13.947, 3.766], [1.92, 4.153, 12.936], [11.004, 13.018, 11.561], [0.134, 9.145, 12.534], [10.968, 3.276, 13.081], [6.96, 7.164, 9.894], [7.423, 5.653, 6.373], [3.44, 0.227, 10.233], [8.521, 5.431, 10.063], [13.807, 5.471, 5.387], [10.311, 1.16, 14.0], [5.651, 4.902, 0.256], [8.286, 0.232, 5.761], [4.68, 5.32, 8.225], [7.273, 1.805, 14.532], [4.782, 13.759, 0.302], [8.968, 7.027, 13.483], [12.549, 3.496, 5.413]], "Sn": [[11.71, 1.138, 2.575], [12.009, 6.914, 8.843], [7.185, 8.259, 6.583], [8.848, 9.543, 14.018], [0.133, 10.693, 7.66], [3.916, 4.263, 5.963]]}}, "run_times": ["melt and quench on a learned NEP in LAMMPS, and an anneal on PET-MAD-S 1.6, 6 runs (100 atoms): 652 to 1,122 s each on 4 vCPUs (AMD EPYC, Intel Xeon).", "r²SCAN+rVV10 relaxation in VASP, 6 runs (100 atoms): 665 to 2,803 s each on 16 vCPUs (AMD EPYC).", "r²SCAN response to a field in VASP, 4 runs (100 atoms): 1,086 to 2,919 s each on 16 vCPUs (AMD EPYC, Intel Xeon).", "r²SCAN+rVV10 force constants in VASP, 4 runs (100 atoms): 494 to 784 s each on 16 vCPUs (AMD EPYC, Intel Xeon).", "r²SCAN+rVV10 elastic constants in VASP, 6 runs (100 atoms): 720 to 1,151 s each on 16 vCPUs (AMD EPYC, Intel Xeon).", "HSE06 levels in VASP, 4 runs (100 atoms): 161 to 233 s each on 16 vCPUs (Intel Xeon).", "r²SCAN optical spectrum in VASP, 4 runs (100 atoms): 527 to 688 s each on 16 vCPUs (AMD EPYC, Intel Xeon)."]}